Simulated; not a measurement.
{"series": "Ions by the loss of X from LuX3, in the gas", "what_changes": "the ligand X", "about": "These values are gathered from the members' own records, and the series may have further members that aren't given here. A pair of members is compared in the methods that have both. The methods disagree on it if two put it in opposite orders, each by more than any stated margin, and it's otherwise too close to tell if one is within that margin. Signs are counted likewise. A percentage is null where the mean size is within the margin. Agreement between methods doesn't show that they're right.", "quantities": [{"quantity": "the threshold at 0 K of dissociative attachment, with the electron on what is lost, in eV", "methods_and_checks": ["A threshold is the least energy that an electron has to bring for the parts at rest, with no barrier or resonance calculated, and a negative one means that the step gives out energy. Single points in PySCF, in a triple-zeta basis with diffuse functions (quadruple zeta for CCSD(T)), on ωB97X-D3(BJ) structures, with a shared spin–orbit shift and, unless the value is vertical, zero-point energy. A member may never have been made. Each ion has the lowest form that any start reached. Other isomers weren't searched for, and may lie lower. Thresholds of attachment aren't checked against measurements."], "members": [{"member": "e⁻ + LuH3 → LuH2 + H⁻ (X = H)", "ωB97M-V": 2.37, "PBE0-D3(BJ)": 2.3, "r²SCAN-D4": 2.28, "B2GP-PLYP-D3(BJ)": 2.44, "CCSD(T)": 2.37}, {"member": "e⁻ + LuMe3 → LuMe2 + CH3⁻ (X = Me)", "ωB97M-V": 2.85, "PBE0-D3(BJ)": 2.78, "r²SCAN-D4": 2.76, "B2GP-PLYP-D3(BJ)": 2.78, "CCSD(T)": 2.74}, {"member": "e⁻ + LuF3 → LuF2 + F⁻ (X = F)", "ωB97M-V": 3.15, "PBE0-D3(BJ)": 3.04, "r²SCAN-D4": 3.14, "B2GP-PLYP-D3(BJ)": 3.06, "CCSD(T)": 3.13}, {"member": "e⁻ + LuCl3 → LuCl2 + Cl⁻ (X = Cl)", "ωB97M-V": 1.64, "PBE0-D3(BJ)": 1.58, "r²SCAN-D4": 1.66, "B2GP-PLYP-D3(BJ)": 1.62, "CCSD(T)": 1.63}, {"member": "e⁻ + LuBr3 → LuBr2 + Br⁻ (X = Br)", "ωB97M-V": 1.28, "PBE0-D3(BJ)": 1.23, "r²SCAN-D4": 1.29, "B2GP-PLYP-D3(BJ)": 1.3, "CCSD(T)": 1.25}, {"member": "e⁻ + LuI3 → LuI2 + I⁻ (X = I)", "ωB97M-V": 0.8, "PBE0-D3(BJ)": 0.79, "r²SCAN-D4": 0.84, "B2GP-PLYP-D3(BJ)": 0.91, "CCSD(T)": 0.78}, {"member": "e⁻ + Lu(OH)3 → Lu(OH)2 + OH⁻ (X = OH, hydroxo)", "ωB97M-V": 3.48, "PBE0-D3(BJ)": 3.35, "r²SCAN-D4": 3.41, "B2GP-PLYP-D3(BJ)": 3.38, "CCSD(T)": 3.39}], "agreement": {"margin": 0.05, "all methods": {"on_each_member's_sign": {"agree": 7, "disagree": 0}, "on_each_pair's_order": {"agree": 21, "disagree": 0}}, "PBE0-D3(BJ) against ωB97M-V": {"on_each_member's_sign": {"agree": 7, "disagree": 0}, "on_each_pair's_order": {"agree": 21, "disagree": 0}, "mean_difference": -0.0714, "mean_absolute_difference_as_percent_of_the_mean_size": 3.2, "mean_absolute_difference_in_changes_between_members_as_percent_of_their_mean_size": 3.8}, "r²SCAN-D4 against ωB97M-V": {"on_each_member's_sign": {"agree": 7, "disagree": 0}, "on_each_pair's_order": {"agree": 21, "disagree": 0}, "mean_difference": -0.0271, "mean_absolute_difference_as_percent_of_the_mean_size": 2.1, "mean_absolute_difference_in_changes_between_members_as_percent_of_their_mean_size": 5.3}, "B2GP-PLYP-D3(BJ) against ωB97M-V": {"on_each_member's_sign": {"agree": 7, "disagree": 0}, "on_each_pair's_order": {"agree": 21, "disagree": 0}, "mean_difference": -0.0114, "mean_absolute_difference_as_percent_of_the_mean_size": 3.1, "mean_absolute_difference_in_changes_between_members_as_percent_of_their_mean_size": 8.0}, "CCSD(T) against ωB97M-V": {"on_each_member's_sign": {"agree": 7, "disagree": 0}, "on_each_pair's_order": {"agree": 21, "disagree": 0}, "mean_difference": -0.04, "mean_absolute_difference_as_percent_of_the_mean_size": 1.8, "mean_absolute_difference_in_changes_between_members_as_percent_of_their_mean_size": 3.8}}}, {"quantity": "the threshold at 0 K of dissociative ionisation, in eV", "methods_and_checks": ["A threshold is the least energy that an electron has to bring for the parts at rest, with no barrier or resonance calculated, and a negative one means that the step gives out energy. Single points in PySCF, in a triple-zeta basis with diffuse functions (quadruple zeta for CCSD(T)), on ωB97X-D3(BJ) structures, with a shared spin–orbit shift and, unless the value is vertical, zero-point energy. A member may never have been made. Each ion has the lowest form that any start reached. Other isomers weren't searched for, and may lie lower. The check that follows covers only the members that are marked as within it. On 16 measured thresholds of dissociative ionisation (of halomethanes, three hydrides and three carbonyls), ωB97M-V is off by a mean of 0.25 eV (2.1%), which passes the limit of 3% that was set beforehand, as do its trends."], "members": [{"member": "e⁻ + LuH3 → LuH2⁺ + H + 2 e⁻ (X = H)", "ωB97M-V": 9.53, "PBE0-D3(BJ)": 9.37, "r²SCAN-D4": 9.48, "B2GP-PLYP-D3(BJ)": 9.35, "CCSD(T)": 9.47}, {"member": "e⁻ + LuMe3 → LuMe2⁺ + CH3 + 2 e⁻ (X = Me)", "ωB97M-V": 8.82, "PBE0-D3(BJ)": 8.66, "r²SCAN-D4": 8.59, "B2GP-PLYP-D3(BJ)": 8.67, "CCSD(T)": 8.75}, {"member": "e⁻ + LuF3 → LuF2⁺ + F + 2 e⁻ (X = F)", "ωB97M-V": 13.43, "PBE0-D3(BJ)": 13.3, "r²SCAN-D4": 13.42, "B2GP-PLYP-D3(BJ)": 13.43, "CCSD(T)": 13.41}, {"member": "e⁻ + LuCl3 → LuCl2⁺ + Cl + 2 e⁻ (X = Cl)", "ωB97M-V": 12.18, "PBE0-D3(BJ)": 12.1, "r²SCAN-D4": 12.19, "B2GP-PLYP-D3(BJ)": 12.14, "CCSD(T)": 12.12}, {"member": "e⁻ + LuBr3 → LuBr2⁺ + Br + 2 e⁻ (X = Br)", "ωB97M-V": 11.4, "PBE0-D3(BJ)": 11.4, "r²SCAN-D4": 11.5, "B2GP-PLYP-D3(BJ)": 11.46, "CCSD(T)": 11.42}, {"member": "e⁻ + LuI3 → LuI2⁺ + I + 2 e⁻ (X = I)", "ωB97M-V": 10.52, "PBE0-D3(BJ)": 10.53, "r²SCAN-D4": 10.58, "B2GP-PLYP-D3(BJ)": 10.6, "CCSD(T)": 10.49}, {"member": "e⁻ + Lu(OH)3 → Lu(OH)2⁺ + OH + 2 e⁻ (X = OH, hydroxo)", "ωB97M-V": 11.21, "PBE0-D3(BJ)": 11.04, "r²SCAN-D4": 11.11, "B2GP-PLYP-D3(BJ)": 11.23, "CCSD(T)": 11.24}], "agreement": {"margin": 0.05, "all methods": {"on_each_member's_sign": {"agree": 7, "disagree": 0}, "on_each_pair's_order": {"agree": 21, "disagree": 0}}, "PBE0-D3(BJ) against ωB97M-V": {"on_each_member's_sign": {"agree": 7, "disagree": 0}, "on_each_pair's_order": {"agree": 21, "disagree": 0}, "mean_difference": -0.0986, "mean_absolute_difference_as_percent_of_the_mean_size": 0.9, "mean_absolute_difference_in_changes_between_members_as_percent_of_their_mean_size": 4.7}, "r²SCAN-D4 against ωB97M-V": {"on_each_member's_sign": {"agree": 7, "disagree": 0}, "on_each_pair's_order": {"agree": 21, "disagree": 0}, "mean_difference": -0.0314, "mean_absolute_difference_as_percent_of_the_mean_size": 0.7, "mean_absolute_difference_in_changes_between_members_as_percent_of_their_mean_size": 6.8}, "B2GP-PLYP-D3(BJ) against ωB97M-V": {"on_each_member's_sign": {"agree": 7, "disagree": 0}, "on_each_pair's_order": {"agree": 21, "disagree": 0}, "mean_difference": -0.03, "mean_absolute_difference_as_percent_of_the_mean_size": 0.7, "mean_absolute_difference_in_changes_between_members_as_percent_of_their_mean_size": 6.3}, "CCSD(T) against ωB97M-V": {"on_each_member's_sign": {"agree": 7, "disagree": 0}, "on_each_pair's_order": {"agree": 21, "disagree": 0}, "mean_difference": -0.0271, "mean_absolute_difference_as_percent_of_the_mean_size": 0.4, "mean_absolute_difference_in_changes_between_members_as_percent_of_their_mean_size": 2.5}}}, {"quantity": "the threshold at 0 K of dissociative attachment, with the electron on what remains, in eV", "methods_and_checks": ["A threshold is the least energy that an electron has to bring for the parts at rest, with no barrier or resonance calculated, and a negative one means that the step gives out energy. Single points in PySCF, in a triple-zeta basis with diffuse functions (quadruple zeta for CCSD(T)), on ωB97X-D3(BJ) structures, with a shared spin–orbit shift and, unless the value is vertical, zero-point energy. A member may never have been made. Each ion has the lowest form that any start reached. Other isomers weren't searched for, and may lie lower. Thresholds of attachment aren't checked against measurements."], "members": [{"member": "e⁻ + LuH3 → LuH2⁻ + H (X = H)", "ωB97M-V": 2.21, "PBE0-D3(BJ)": 2.04, "r²SCAN-D4": 2.15, "B2GP-PLYP-D3(BJ)": 2.1, "CCSD(T)": 1.94}, {"member": "e⁻ + LuMe3 → LuMe2⁻ + CH3 (X = Me)", "ωB97M-V": 1.93, "PBE0-D3(BJ)": 1.84, "r²SCAN-D4": 1.83, "B2GP-PLYP-D3(BJ)": 1.79, "CCSD(T)": 1.6}, {"member": "e⁻ + LuF3 → LuF2⁻ + F (X = F)", "ωB97M-V": 5.02, "PBE0-D3(BJ)": 4.94, "r²SCAN-D4": 5.21, "B2GP-PLYP-D3(BJ)": 5.05, "CCSD(T)": 4.95}, {"member": "e⁻ + LuCl3 → LuCl2⁻ + Cl (X = Cl)", "ωB97M-V": 3.39, "PBE0-D3(BJ)": 3.48, "r²SCAN-D4": 3.76, "B2GP-PLYP-D3(BJ)": 3.41, "CCSD(T)": 3.34}, {"member": "e⁻ + LuBr3 → LuBr2⁻ + Br (X = Br)", "ωB97M-V": 2.58, "PBE0-D3(BJ)": 2.78, "r²SCAN-D4": 3.06, "B2GP-PLYP-D3(BJ)": 2.73, "CCSD(T)": 2.59}, {"member": "e⁻ + LuI3 → LuI2⁻ + I (X = I)", "ωB97M-V": 1.7, "PBE0-D3(BJ)": 1.95, "r²SCAN-D4": 2.18, "B2GP-PLYP-D3(BJ)": 1.94, "CCSD(T)": 1.71}, {"member": "e⁻ + Lu(OH)3 → Lu(OH)2⁻ + OH (X = OH, hydroxo)", "ωB97M-V": 4.24, "PBE0-D3(BJ)": 4.11, "r²SCAN-D4": 4.29, "B2GP-PLYP-D3(BJ)": 4.25, "CCSD(T)": 4.12}], "agreement": {"margin": 0.05, "all methods": {"on_each_member's_sign": {"agree": 7, "disagree": 0}, "on_each_pair's_order": {"agree": 19, "disagree": 1, "too_close_to_tell": 1}}, "PBE0-D3(BJ) against ωB97M-V": {"on_each_member's_sign": {"agree": 7, "disagree": 0}, "on_each_pair's_order": {"agree": 20, "disagree": 1}, "mean_difference": 0.01, "mean_absolute_difference_as_percent_of_the_mean_size": 4.8, "mean_absolute_difference_in_changes_between_members_as_percent_of_their_mean_size": 13.3}, "r²SCAN-D4 against ωB97M-V": {"on_each_member's_sign": {"agree": 7, "disagree": 0}, "on_each_pair's_order": {"agree": 19, "disagree": 1, "too_close_to_tell": 1}, "mean_difference": 0.201, "mean_absolute_difference_as_percent_of_the_mean_size": 8.2, "mean_absolute_difference_in_changes_between_members_as_percent_of_their_mean_size": 19.9}, "B2GP-PLYP-D3(BJ) against ωB97M-V": {"on_each_member's_sign": {"agree": 7, "disagree": 0}, "on_each_pair's_order": {"agree": 20, "disagree": 1}, "mean_difference": 0.0286, "mean_absolute_difference_as_percent_of_the_mean_size": 3.3, "mean_absolute_difference_in_changes_between_members_as_percent_of_their_mean_size": 10.7}, "CCSD(T) against ωB97M-V": {"on_each_member's_sign": {"agree": 7, "disagree": 0}, "on_each_pair's_order": {"agree": 20, "disagree": 1}, "mean_difference": -0.117, "mean_absolute_difference_as_percent_of_the_mean_size": 4.1, "mean_absolute_difference_in_changes_between_members_as_percent_of_their_mean_size": 10.5}}}]}